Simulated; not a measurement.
{"formula": "MgWO4", "space_group": "P2/c", "property": "relaxed structure and ground state", "method": {"name": "SCAN", "program": "VASP 6.6.1", "in_general": "The crystal is relaxed with density functional theory in VASP, a plane-wave PAW code, using SCAN, a meta-GGA functional, with spin. DFT starts from a learned potential's guess (PET-MAD or PET-OMat) where that lies near the starting structure, and from the starting structure too where the guess goes far. A few collinear magnetic orders are tried wherever a moment survives, and the relaxation keeps the starting symmetry unless such an order lowers it. All this is at 0 K, for perfectly ordered crystals, without zero-point energy, spin–orbit coupling, a Hubbard U or long-range dispersion forces. VASP gives the energies, forces and stresses, and our own optimiser moves the atoms and the cell, with the stress corrected for the finite cutoff."}, "values": {"volume_Å3_per_atom": 10.81, "density_g_per_cm3": 6.97, "formation_energy_eV_per_atom": -2.657, "band_gap_eV": 3.8, "least_direct_gap_eV": 3.88, "magnetic_order": "none"}, "structure": {"cell": {"a": 4.661, "b": 5.676, "c": 4.902, "beta": 90.42}, "sites": [["Mg", "2e", 0, 0.1715, 0.25], ["W", "2f", 0.5, 0.6841, 0.25], ["O", "4g", 0.2426, 0.1221, 0.5988], ["O", "4g", 0.2829, 0.3926, 0.0624]], "relaxed_in": "SCAN", "starting_structure": "a measured one from the Crystallography Open Database", "before_relaxation": {"space_group": "P2/c", "cell": {"a": 4.695, "b": 5.683, "c": 4.937, "beta": 90.93}, "sites": [["Mg", "2e", 0, 0.175, 0.25], ["W", "2f", 0.5, 0.6818, 0.25], ["O", "4g", 0.245, 0.123, 0.599], ["O", "4g", 0.28, 0.394, 0.065]]}}, "measured": ["Measured at an unlisted temperature: a = 4.695 Å, b = 5.683 Å, c = 4.937 Å and β = 90.93° (Zeitschrift für Kristallographie 207, 193, 1993; COD 9013903). The relaxed volume is 1.5% smaller. In the measured cell, the relaxed fractional coordinates put every atom within 0.02 Å of its measured place."], "notes_on_the_results": {"notes": ["Relaxed MgWO₄: space group P2/c, 12 atoms in the primitive cell, 10.81 Å³ per atom, 6.97 g/cm³", "Neighbours: Mg has 6 O (2 at 2.04, 2 at 2.06 and 2 at 2.15 Å) [MgO₆ octahedron, angles 78 to 104°]. W has 6 O (2 at 1.78, 2 at 1.89 and 2 at 2.14 Å) [WO₆ octahedron, uneven bonds, angles 74 to 104°]. O1 has 1 W at 1.78 Å and 2 Mg at 2.06 and 2.15 Å. O2 has 2 W at 1.89 and 2.14 Å and 1 Mg at 2.04 Å. The shortest Mg–Mg distance is 3.13 Å, W–W 3.22 Å and Mg–W 3.47 Å.", "Formation energy: −2.657 eV per atom, from hcp Mg (space group P6_3/mmc), bcc W (space group Im-3m) and O₂ molecules.", "Magnetism: no moments survive from a start with parallel spins.", "Band gap (SCAN): 3.80 eV, indirect, from the zone-boundary point k = (0.5, 0, 0) to the zone-boundary point k = (0, 0.5, 0). The least direct gap is 3.88 eV, at the zone-boundary point k = (0, 0.5, 0). Here k is in the reciprocal axes of the conventional cell."]}, "run_times": {"this_calculation": ["VASP, SCAN single point, 2 runs (12 atoms): 3.7 min (144 k-points) and 4.7 min (36 k-points, spin-polarised, light settings) on 4 vCPUs (AMD EPYC).", "The learned potential PET-OMat, finite-difference Hessian to precondition DFT's relaxation (12 atoms): 10 s on 4 vCPUs (AMD EPYC).", "VASP, SCAN relaxation (12 atoms, 36 k-points, 4 steps): 2.4 min on 16 vCPUs (AMD EPYC).", "VASP, SCAN single point with band energies (12 atoms, 72 k-points, bands at 203 k-points): 5.2 min on 16 vCPUs (AMD EPYC).", "Together these used 2.6 vCPU-hours."]}}